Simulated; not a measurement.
{"formula": "Ag2Mn2TaS6", "space_group": "C2/m", "property": "band gap", "method": {"name": "HSE06, without phonons or spin–orbit coupling", "program": "dft", "known_error": "In our tests HSE06 left no gap in two magnets that are measured to have one of about 1 eV or more."}, "notes": ["The calculation keeps the crystal's symmetry, so it could miss a gap that needs orbitals or charges to order, or atoms to pair.", "The remaining notes are on the crystal's structure and ground state.", "Without a U, r²SCAN can turn an insulating sulfide or selenide with moments into a metal, as r²SCAN did GaV₄S₈ in our tests, though most such metals had no gap in HSE06 either.", "r²SCAN can give a metal moments that are too large, or that the real one lacks, and can choose the wrong order."], "caution": "The crystal's structure or ground state is in some doubt; see the notes after the results.", "values": {"band_gap_eV": 0.0}, "structure": {"cell": {"a": 6.096, "b": 10.922, "c": 6.33, "beta": 89.91}, "sites": [["Ag", "4g", 0, 0.3354, 0], ["Mn", "4h", 0, 0.3336, 0.5], ["Ta", "2c", 0, 0, 0.5], ["S", "4i", 0.3195, 0, 0.7256], ["S", "8j", 0.1692, 0.1616, 0.2811]], "relaxed_in": "r²SCAN", "starting_structure": "a calculated one from the Alexandria database"}, "ground_state": {"method": "r²SCAN", "program": "dft", "energy_above_hull_meV_per_atom": 61, "band_gap_eV": 0.0, "band_gap_with_spin_orbit_eV": 0.0, "magnetic_order": "antiferromagnetic"}, "notes_on_the_results": {"notes": ["The valence and conduction bands overlap, by at least 0.24 eV.", "The remaining notes are on the crystal's structure and ground state.", "The crystal's relaxation moved far from the starting structure."]}, "run_times": {"this_property": ["HSE06 single point with band energies (22 atoms, 36 k-points, bands at 10 k-points, spin-polarised): 2.5 min on 16 vCPUs (AMD EPYC).", "HSE06 single point with band energies (22 atoms, 36 k-points, bands at 10 k-points, spin-polarised): 89 s on 32 vCPUs (AMD EPYC).", "PBEsol+U single point, 2 runs (22 atoms, 9 k-points, spin-polarised): 10 to 15 s each on 4 vCPUs (AMD EPYC).", "PBEsol+U search for the lowest filling of the orbitals (22 atoms, 9 k-points, spin-polarised, light settings): 15 s on 4 vCPUs (AMD EPYC).", "Together these used 91 vCPU-minutes."]}}